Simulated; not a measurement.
{"step": "CH3CC(O)CCHCHC* → CH2CC(O)CCHCHC* + H*", "face": "Ir(111)", "about": "Part of a network of reactions for the thermal atomic layer deposition of Ir on itself. The slab was cut from the crystal at rev-vdW-DF2's lattice (a = 3.859 Å), and is 11.1 Å thick, with its lowest 67% of atoms held. In rev-vdW-DF2's tests of this slab with Cl, CO and an adatom, a finer k-mesh than the energies' moved an energy of adsorption by up to 0.02 eV (1.0%), a wider cell (where the site was the same) by 0.05 eV (2.3%), and more held layers by 0.06 eV (2.9%), where the percentages are of those energies' mean size.", "method": "Plane-wave PAW DFT in our DFT code. rev-vdW-DF2 made the structures and vibrations, from starts that learned potentials proposed, and r²SCAN+rVV10, optB88-vdW and RPBE are single points on those structures. optB88-vdW is close kin to rev-vdW-DF2, so their agreement shows little, and RPBE has no dispersion, so it binds large fragments too weakly. A star marks what is adsorbed. Each fragment is alone in its cell on a clean face, where a film that grows is crowded and rough. Energies are electronic, with no zero-point energy unless they say so. The slab is Ir96, with its lowest 64 atoms held, in a cell of 1.03 nm² by 27.5 Å, with a dipole correction. Its k-mesh is 2×2 shifted for structures and 3×3 shifted for energies, which are extrapolated from a Gaussian smearing of 0.2 eV. Each energy had a search for lower electronic states. rev-vdW-DF2's also tested for a magnet, and the other methods have spin only where it found one. Wavenumbers are with the slab held still, so by the reduced mass the stretch of a bond to one of its atoms is too low, by up to about half where that atom is much the lighter. Reactants and products are each at their lowest found, and apart, from runs that aren't among those timed here. Atoms count as bonded within 1.22 times the sum of their covalent radii plus 0.1 Å, and hollows of different stacking aren't told apart.", "search": "The learned potential PET-MAD began 18 scans and 40 guesses with the bonds half made, and refined the lowest, which it also tried at 24 other places. Another learned potential climbed from 32 copies of the lowest tops. DFT tried 3 of the lowest paths, and a lower one may exist. Moves between sites and conformers are taken to be faster than the step. One calculator jumped between all these structures, which is the likely cause of any warning on its trajectory's energy.", "known_errors": ["Against 15 barriers of small molecules on Ru, Rh, Ir and NiAl, derived from measurements (three are those of functionals that match molecular beams, one of them RPBE), the mean absolute error was 0.41 eV (46% of the mean size) in rev-vdW-DF2, 0.50 (55%) in r²SCAN+rVV10, 0.35 (39%) in optB88-vdW and 0.16 (18%) in RPBE. On average rev-vdW-DF2 put the 7 from the gas 0.56 eV (77%) too low, the 5 splittings on the surface 0.29 eV (31%) too low and the 3 recombinations 0.28 eV (22%) too high. In rev-vdW-DF2, 29 differences between them of over 0.2 eV (0.87 on average) were 58% off, and 86% had the right sign. So rev-vdW-DF2 missed our pass mark (0.2 eV and 25%, with differences under 50% off and 85% right in sign). RPBE met it. Trends between faces are barely tested. No measured case had a halogen, a precursor or a large ligand, or was on Mo or a silicide.", "A random 162 steps were searched again on PET-MAD alone, about three times as hard and from another seed. In rev-vdW-DF2 its top was over 0.1 eV lower (about 14% of a typical barrier) in 24, and that much higher in 11. Only 10 of the lower ones were converged saddles that lead to the products, and those were at most 0.5 eV lower.", "As a test of the program alone, VASP made r²SCAN+rVV10 single points on the same structures for 1099 steps of smaller fragments without spin. Its barriers differed from our DFT code's by a mean 0.004 eV (0.6% of their mean size), and by at most 0.03."], "outcome": "The top is a saddle that was converged on DFT's forces, with a negative curvature along its mode. DFT relaxations from its two sides gave the structures before and after it. Those could stop at 0.05 eV/Å, so either may be a shelf and no true minimum.", "top_above_the_reactants_eV": {"rev-vdW-DF2": 0.37, "r²SCAN+rVV10": 0.4, "optB88-vdW": 0.35, "RPBE": 0.32, "range": "0.08 eV, 22% of their mean size (0.05 eV without RPBE)"}, "reaction_energy_eV": {"rev-vdW-DF2": -0.24, "r²SCAN+rVV10": -0.21, "optB88-vdW": -0.3, "RPBE": -0.29, "range": "0.09 eV, 35% of their mean size (0.09 eV without RPBE)", "signs": "agree"}, "rates": {"about": "By transition-state theory, at kT/h over the highest in free energy of the top and the two sides, with no tunnelling, diffusion or count of equivalent paths. Where two fragments meet, a constant is per site, and is to be multiplied by both coverages. The adsorbate's atoms vibrate harmonically on a rigid slab, with imaginary modes and those under 50 cm⁻¹ raised to that, which understates the entropy of what is loosely bound.", "°C": [200, 300, 400], "forward": {"rev-vdW-DF2_zero_point_change_to_the_top_eV": -0.11, "rev-vdW-DF2_prefactor_over_the_top_at_300_°C_per_s": "1.5e+13", "log10_rate_constant_per_s": {"rev-vdW-DF2": [10.3, 10.9, 11.3], "r²SCAN+rVV10": [10.0, 10.6, 11.0], "optB88-vdW": [10.6, 11.1, 11.5], "RPBE": [10.8, 11.3, 11.6], "range": [0.8, 0.7, 0.6], "range_without_RPBE": [0.6, 0.5, 0.5]}}, "backward": {"rev-vdW-DF2_zero_point_change_to_the_top_eV": -0.01, "rev-vdW-DF2_prefactor_over_the_top_at_300_°C_per_s": "9.5e+12", "log10_rate_constant_per_s": {"rev-vdW-DF2": [6.5, 7.7, 8.5], "r²SCAN+rVV10": [6.5, 7.6, 8.4], "optB88-vdW": [6.2, 7.4, 8.2], "RPBE": [6.6, 7.7, 8.5], "range": [0.4, 0.3, 0.3], "range_without_RPBE": [0.3, 0.3, 0.3]}}}, "in_rev-vdW-DF2": {"apart": {"CH3CC(O)CCHCHC*": "C to 3 Ir; C to 1 Ir (×2); C to 2 Ir (×2)", "CH2CC(O)CCHCHC*": "C to 3 Ir; C to 1 Ir (×3); C to 2 Ir", "H*": "H to 1 Ir"}, "along_the_path": {"before": {"eV_against_the_top_on_the_structures_mesh": -0.38, "parting_C10–H13_Å": 1.13, "bonded": "C to 3 Ir; C to 1 Ir (×2); C to 2 Ir"}, "top": {"eV_against_the_top_on_the_structures_mesh": 0.0, "parting_C10–H13_Å": 1.52, "bonded": "C to 3 Ir; C to 1 Ir (×3); C to 2 Ir; H to 1 Ir"}, "after": {"eV_against_the_top_on_the_structures_mesh": -0.43, "parting_C10–H13_Å": 2.62, "bonded": "C to 3 Ir; C to 1 Ir (×3); C to 2 Ir; H to 3 Ir"}}, "at_the_top": {"bonds_to_the_slab_Å": {"C1–Ir(s)": [1.98, 2.04, 2.08], "C2–Ir(s)": [2.32], "C6–Ir(s)": [2.0], "C9–Ir(s)": [2.1, 2.1], "C10–Ir(s)": [2.27], "H13–Ir(s)": [1.62]}, "own_bonds_Å": {"C1–C2": 1.44, "C2–C4": 1.45, "C4–C6": 1.37, "C6–C7": 1.5, "C7–O8": 1.22, "C7–C9": 1.51, "C9–C10": 1.5}, "bader_charge_e": -0.67, "bader_charges_e": {"C1": -0.38, "C2": -0.05, "C4": 0.01, "C6": -0.16, "C7": 0.97, "O8": -1.07, "C9": -0.23, "C10": -0.08}, "work_function_eV": {"clean": 5.75, "with_it": 5.49}, "d_band_centre_of_the_bonded_atoms_when_clean_eV": -2.13, "largest_move_of_a_slab_atom_Å": 0.17, "wavenumbers_cm-1": "736i 61 151 161 182 248 271 312 337 345 385 397 445 501 524 532 652 686 770 814 822 882 915 970 1033 1102 1108 1144 1174 1236 1308 1390 1458 1616 2085 2949 3012 3026 3039", "structure_Å": "C1 0.00 0.00 1.27; C2 0.14 1.03 2.26; H3 -0.75 1.22 2.88; C4 1.40 1.54 2.78; H5 1.42 1.83 3.84; C6 2.53 1.76 2.03; C7 3.77 2.35 2.65; O8 3.95 2.42 3.86; C9 4.79 2.88 1.68; C10 6.00 3.55 2.26; H11 5.74 4.43 2.87; H12 6.64 2.86 2.83; H13 7.20 4.30 1.70; Ir(s) -1.49 -0.76 0.12; Ir(s) 1.33 -0.81 0.05; Ir(s) -0.14 1.68 0.05; Ir(s) 2.60 1.60 0.04; Ir(s) 3.98 3.97 0.08; Ir(s) 5.33 1.62 0.09; Ir(s) 6.75 3.99 0.17"}}, "run_times": ["a search for a fragment's poses with the learned potential PET-MAD (109 atoms): 1,093 s on 16 vCPUs (AMD EPYC).", "a search for a step's saddles with the learned potential PET-MAD (109 atoms): 942 s on 16 vCPUs (AMD EPYC).", "rev-vdW-DF2 search for a saddle and its ends in our DFT code, with the learned potential PET-MAD choosing the steps, 2 runs (109 atoms): 789 to 1,070 s each on 16 vCPUs (AMD EPYC).", "rev-vdW-DF2 relaxation of a slab in our DFT code (96 atoms): 58 s on 16 vCPUs (AMD EPYC).", "rev-vdW-DF2 single point on a slab in our DFT code, with a search for lower electronic states, 3 runs (96 to 109 atoms): 30 to 736 s each on 16 vCPUs (AMD EPYC).", "r²SCAN+rVV10 single point on a slab in our DFT code, with a search for lower electronic states, 2 runs (96 to 109 atoms): 206 to 377 s each on 16 vCPUs (AMD EPYC).", "optB88-vdW single point on a slab in our DFT code, with a search for lower electronic states, 2 runs (96 to 109 atoms): 52 to 132 s each on 16 vCPUs (AMD EPYC).", "RPBE single point on a slab in our DFT code, with a search for lower electronic states, 2 runs (96 to 109 atoms): 39 to 99 s each on 16 vCPUs (AMD EPYC).", "searches for saddles and their ends with a learned potential, and not DFT (109 atoms): 17 s on one shared H100.", "rev-vdW-DF2 force constants of an adsorbate by finite differences in our DFT code, 3 runs (109 atoms): 579 to 1,058 s each on 16 vCPUs (AMD EPYC)."]}